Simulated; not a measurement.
{"formula": "Rb2KSnF8", "space_group": "P2/m", "property": "magnetic ordering temperature, exchange couplings and magnons", "method": {"name": "r²SCAN linear response, with a classical Monte Carlo", "program": "The DFT code and UppASD 6.0.2", "known_error": "Our tests had too few crystals with such spins to give its error."}, "notes": ["These values belong to the calculated collinear order, which may well not be the real one, and another order would have others.", "The spins are turned slightly, with all the electrons free to relax, and the energy is mapped on E = −Σ J e·e over pairs of unit vectors, so a positive J favours parallel spins.", "The response is on a k-mesh of 84 points, with 132 empty bands and a smearing of 0.05 eV.", "The Curie–Weiss temperature is much rougher than an ordering temperature, and can have the wrong sign where couplings compete.", "With the same couplings, quantum spins S would have mean-field and Curie–Weiss temperatures (S + 1)/S times as large as these classical ones.", "An element's sites are numbered as they come in the structure.", "The values leave out spin–orbit coupling.", "The remaining notes are on the crystal's structure and ground state.", "Where the moments lie on non-metals, the gap in r²SCAN can be far narrower than a hybrid functional's.", "r²SCAN can choose the wrong magnetic order, or give one to a crystal that really has none."], "caution": "Some of these results are doubtful; see the notes after them.", "structure": {"cell": {"a": 5.129, "b": 7.944, "c": 5.741, "beta": 94.71}, "sites": [["Rb", "2i", 0, 0.2633, 0], ["K", "1g", 0.5, 0, 0.5], ["Sn", "1h", 0.5, 0.5, 0.5], ["F", "2m", -0.0019, 0, 0.3293], ["F", "2n", 0.1563, 0.5, 0.3218], ["F", "4o", 0.4056, 0.3159, 0.7123]], "relaxed_in": "r²SCAN", "starting_structure": "a calculated one from the Alexandria database"}, "values": {"curie_temperature_K": null}, "ground_state": {"method": "r²SCAN", "program": "dft", "energy_above_hull_meV_per_atom": 59, "magnetic_order": "ferromagnetic", "kind_of_order_is_decided_in_this_method": false}, "notes_on_the_results": {"notes": ["None of the figures below is given as a value, since its spins lie on molecules or small clusters, whose atoms turn together, and the model takes each atom for a spin of its own.", "In this calculation it is an insulator. Its spins are F1 0.50 μB, with what they induce around them.", "The chief couplings in meV, each with the first atom's number of such neighbours: F1–F1 +354.7 (1 at 1.96 Å), +0.15 (1 at 3.78 Å), −0.04 (1 at 5.36 Å), −0.08 (2 at 5.74 Å).", "All of one atom's couplings add up to: F1 +355 meV. The model fades them out between 7 and 14 Å, and each sum is of the faded ones, though the chief couplings are given whole.", "This order isn't quite stable in the model, but cooling it in UppASD finds nothing that is lower by a thousandth of its energy.", "In a classical Monte Carlo (UppASD) it is disordered even at a twenty-fifth of the 1370 K of mean field, so no ordering temperature or magnons are given. Its couplings of over a twentieth of the strongest join the spins only into small groups. The Curie–Weiss temperature is +1370 K for these classical spins.", "The remaining notes are on the crystal's structure and ground state.", "The magnetic order is undecided, since the lowest states are too close to rank with confidence.", "The gap depends on the order: in r²SCAN and on the same k-points, another state, with opposed spins and no net moment, has a gap that is 0.09 eV wider."]}, "run_times": {"this_property": ["r²SCAN single point (12 atoms, 72 k-points, spin-polarised, light settings): 28 s on 4 vCPUs (Intel Xeon).", "r²SCAN single point with exchange couplings (12 atoms, 84 k-points, spin-polarised): 3.8 min on 16 vCPUs (Intel Xeon).", "UppASD, classical Heisenberg Monte Carlo temperature scan with the model's ground state and spin waves (2 spins and 103 couplings per cell, supercells of some thousands of spins): 7 s on 16 vCPUs (Intel Xeon).", "Together these used 64 vCPU-minutes."]}}